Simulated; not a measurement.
{"formula": "SrIrV2O8", "space_group": "P-3m1", "property": "plasma frequency and Fermi velocity", "method": {"name": "r²SCAN", "program": "The DFT code and BoltzTraP2 26.3.1", "known_error": "In our tests on 28 metals, its plasma frequencies missed the measured ones by 13% in the median and were mostly too high, most of all in the magnets Fe and FeSn, at 1.7 and 2.6 times the measured."}, "notes": ["BoltzTraP2 interpolated the bands from 468 irreducible k-points. The sums over the Fermi surface are at 300 K, without spin–orbit coupling, averaged over magnetic domains. The plasma frequency is Drude's, unscreened. All electrons are taken to have one mean free path λ, which isn't calculated. Correlations that make electrons heavier are left out.", "These are the figures of the magnetic order that is given, and can change much with that order.", "The remaining notes are on the crystal's structure and ground state.", "Without a U, r²SCAN can turn an insulating oxide or halide with moments into a metal.", "The magnetic orders were compared without spin–orbit coupling, which is strong on Ir, and can change which is lowest.", "r²SCAN can give a metal moments that are too large, or that the real one lacks, and can choose the wrong order."], "caution": "Some of these results are doubtful; see the notes after them.", "structure": {"cell": {"a": 5.507, "c": 6.731}, "sites": [["Sr", "1a", 0, 0, 0], ["Ir", "1b", 0, 0, 0.5], ["V", "2d", "1/3", "2/3", 0.2427], ["O", "2d", "1/3", "2/3", 0.9987], ["O", "6i", 0.1602, 0.8398, 0.3194]], "relaxed_in": "r²SCAN", "starting_structure": "a calculated one from the Alexandria database"}, "values": {"plasma_frequency_eV": 0.94, "rms_fermi_velocity_1e5_m_per_s": 1.18, "resistivity_times_mean_free_path_1e-16_ohm_m2": 90.6, "lowest_plasma_frequency_eV": 0.05, "highest_plasma_frequency_eV": 1.15, "resistivity_times_mean_free_path_along_best_axis_1e-16_ohm_m2": 60.6, "resistivity_times_mean_free_path_along_worst_axis_1e-16_ohm_m2": null}, "ground_state": {"method": "r²SCAN", "program": "dft", "energy_above_hull_meV_per_atom": 81, "magnetic_order": "antiferromagnetic", "kind_of_order_is_decided_in_this_method": false}, "notes_on_the_results": {"notes": ["The plasma frequency is 1.15 eV in the ab plane and 0.05 along c, with a root mean square of 0.94. On their own k-mesh, these sums have 0.36 states per eV and atom at the Fermi level.", "The resistivity times λ is 60.6 × 10⁻¹⁶ Ω m² in the ab plane and 10000 along c, with a harmonic mean of 90.6. A product of over 999 isn't given as a value, since it is only rough, and the k-mesh's noise can make it far too low.", "A plasma frequency under 0.2 eV may be mostly the k-mesh's noise.", "The remaining notes are on the crystal's structure and ground state.", "The magnetic order is undecided, since the lowest states are too close to rank with confidence.", "A distortion to a lower symmetry strains the crystal by up to 0.2% and shifts atoms by up to 0.02 Å, which is averaged out in the structure that is given.", "The ground state's Fermi level lies about 0.4 eV below a gap of about 1.6 eV, with 2 holes between them for every 24 atoms.", "Spin–orbit coupling takes the ground state's largest spin moment from 0.43 to 0.19 μB."]}, "run_times": {"this_property": ["r²SCAN single point with band energies, 5 runs (24 atoms, 243 k-points, spin-polarised): from 47 s (bands at 70 k-points) to 2.3 min (bands at 320 k-points) on 16 vCPUs (AMD EPYC), summing to 7.2 min.", "BoltzTraP2, band interpolation and Boltzmann transport, 3 runs (24 atoms, 10 bands): from 3 s (164 irreducible k-points) to 4 s (70 irreducible k-points) on 4 vCPUs (Intel Xeon), summing to 10 s.", "Together these used 1.9 vCPU-hours."]}}